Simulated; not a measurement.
{"formula": "MgHf2FeIr2Al2", "space_group": "P-4m2", "property": "magnetic ground state among collinear orders", "method": {"name": "r²SCAN", "program": "dft", "known_error": "On metals of V to Ni other than oxides and halides in our tests, it told rightly whether a magnet has a net moment or is an antiferromagnet in 82 of 96, made strong magnets' net moments 14% too large on average, and gave moments to 13 of 22 that have no magnetic order. Its competing phases and elements may have used any of our builds. Put on one zero, their energies agreed within 0.13 meV per atom in nine of ten, but about one magnetic run in fifty ended in another state."}, "notes": ["The moments are spins alone, and a site's is that within a sphere whose radius is about 0.4 of its atom's shortest bond.", "A label such as Ir1 counts that element's sites, in the structure's order.", "The values with spin–orbit coupling rest on a further run, with no atom moved and the spins started along c. All the others leave it out.", "r²SCAN puts the magnetic metals Cr, Fe and Co too low in energy beside many of their compounds, so one that has been made can seem unstable, most of all where that element is among its competing phases.", "Plain r²SCAN's moments in the antiferromagnetic metals that we tested were about right where the measured ones are large, but 1 to 2 μB too high where those are about 2 μB or less. Plain r²SCAN also gives moments, small or large, to many metals that have no magnetic order."], "caution": "Some of these results are doubtful; see the notes after them.", "values": {"magnetic_order": "antiferromagnetic", "kind_of_order_is_decided_in_this_method": true, "net_moment_μB_per_formula_unit": 0.0, "site_moments_μB": {"Fe": [2.31, -2.31], "Ir1": [0.11, -0.11]}, "with_spin_orbit": {"sizes_of_spin_moments_μB": {"Fe": 2.38}}, "without_it_on_the_same_k_points": {"sizes_of_spin_moments_μB": {"Fe": 2.4}}, "list_of_orders": [{"order": "the ground state's order (spins opposed in all of the Fe–Fe pairs at 4.43 Å and none at 6.38 Å)", "energy_meV_per_magnetic_atom": -92}, {"order": "spins opposed in all of the Fe–Fe pairs at 4.43 Å and all at 6.38 Å", "energy_meV_per_magnetic_atom": -28}, {"order": "parallel spins (1.7 μB on Fe)", "energy_meV_per_magnetic_atom": 0}, {"order": "spins opposed in none of the Fe–Fe pairs at 4.43 Å and all at 6.38 Å (1.6 μB on Fe)", "energy_meV_per_magnetic_atom": 14.2}]}, "structure": {"cell": {"a": 4.44, "c": 6.387}, "sites": [["Mg", "1a", 0, 0, 0], ["Hf", "2g", 0, 0.5, 0.2615], ["Fe", "1c", 0.5, 0.5, 0.5], ["Ir", "1b", 0.5, 0.5, 0], ["Ir", "1d", 0, 0, 0.5], ["Al", "2g", 0, 0.5, 0.7379]], "relaxed_in": "r²SCAN", "starting_structure": "a calculated one from the Open Quantum Materials Database"}, "ground_state": {"method": "r²SCAN", "program": "dft", "energy_above_hull_meV_per_atom": 88}, "notes_on_the_results": {"notes": ["By their coarse meshes of k-points, the list's energies can be several meV off.", "Spins are opposed in all of the Fe–Fe pairs at 4.44 Å and in none at 6.28 Å. The spins form alternating (110) layers, 3.1 Å apart.", "This is the lowest state found from 12 collinear starts. The list's distances and energies, per Fe, are from rougher runs with fewer k-points, on the structure relaxed from parallel spins. With the two compared states relaxed and with the full k-points, this state lies 97 meV per Fe below parallel spins. The list leaves out further states, from +61 up."]}}